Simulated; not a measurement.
{"formula": "Na2PbCuF6", "space_group": "P2_1/c", "property": "electric field gradients and quadrupole couplings", "method": {"name": "r²SCAN+U (U = 3 eV on Cu)", "program": "dft", "known_error": "In our tests on 74 crystals, none a known magnet or with a U, 83 quadrupole couplings lay typically 10% from the measured ones, but small ones can be far off, and in four salts with nearly degenerate d orbitals Fe's Mössbauer splittings were mostly 1.6 to 3 times too large."}, "notes": ["The gradients are for atoms at rest. Vzz is the tensor's principal value of largest size. A coupling is the size of eQVzz/h, for the isotope's tabulated quadrupole moment Q (Stone, IAEA, INDC(NDS)-0833, 2021). A site's number counts its element's sites in the structure's order.", "Spin–orbit coupling is left out, which can move the gradients at and beside Pb. In our tests it moved some heavy elements' by next to nothing, and Bi's in Bi₂Se₃ by over half.", "We haven't compared a gradient at Pb with measurement, so the known error doesn't cover it.", "The gradients are those of the magnetic state, whose order, uneven filling of the orbitals or slight distortion can give a site a gradient or an asymmetry that the structure's symmetry forbids. Where it makes a site's atoms differ, the largest is given. An NQR line leaves out the hyperfine field of that order, which would split it.", "The remaining notes are on the crystal's structure and ground state.", "In our tests on five chlorides and bromides, the gap in r²SCAN with a U was up to 1.5 eV too narrow. We have tested no fluoride, whose gap may be several eV too narrow.", "r²SCAN+U can choose the wrong magnetic order, or give one to a crystal that really has none.", "Where Cu is beyond divalent, the gap and the moments can be false: r²SCAN with a U gave both to LaCuO₃, whose films are paramagnetic metals (Wang et al., arXiv:2504.07369, 2025)."], "caution": "Some of these results are doubtful; see the notes after them.", "values": {"sites": {"Na": {"Vzz_1e21_V_per_m2": 1.19, "asymmetry": 0.85, "isotope": "23Na", "quadrupole_coupling_size_MHz": 3.0, "highest_NQR_line_MHz": 1.67}, "Pb": {"Vzz_1e21_V_per_m2": -13.4, "asymmetry": 0.92}, "Cu": {"Vzz_1e21_V_per_m2": -23.0, "asymmetry": 0.09, "Vzz_axis": "at 89° to its shortest bond (to F)", "isotope": "63Cu", "quadrupole_coupling_size_MHz": 122, "highest_NQR_line_MHz": 61.1}, "F1": {"Vzz_1e21_V_per_m2": 3.32, "asymmetry": 0.4}, "F2": {"Vzz_1e21_V_per_m2": 8.11, "asymmetry": 0.05}, "F3": {"Vzz_1e21_V_per_m2": 7.79, "asymmetry": 0.17}}}, "structure": {"cell": {"a": 5.669, "b": 5.755, "c": 9.795, "beta": 119.08}, "sites": [["Na", "4e", 0.2907, 0.0604, 0.7627], ["Pb", "2a", 0, 0, 0], ["Cu", "2d", 0.5, 0, 0.5], ["F", "4e", 0.1026, 0.0916, 0.2654], ["F", "4e", 0.3236, 0.6804, 0.0879], ["F", "4e", 0.4183, 0.2213, 0.0787]], "relaxed_in": "r²SCAN+U (U = 3 eV on Cu)", "starting_structure": "a calculated one from the Alexandria database"}, "ground_state": {"method": "r²SCAN+U", "program": "dft", "energy_above_hull_meV_per_atom": 65, "magnetic_order": "antiferromagnetic"}, "notes_on_the_results": {"notes": ["Among the atoms of Cu, Vzz lies along 2 different directions.", "By Löwdin's projections, Cu's d orbitals hold 9.16 electrons, and dxy + dx²−y² − (dxz + dyz)/2 − dz² is −0.77, with z along the axis of Vzz. These counts move charge from anions to cations, so they compare only between sites with like neighbours, and to about 0.03 electron. A positive imbalance makes Vzz more positive, but uneven p orbitals, which aren't counted, often outweigh it.", "Where the asymmetry is near 1, Vzz's sign and axis say little.", "The remaining notes are on the crystal's structure and ground state.", "The electrons with a U may settle in several states, and this is the lowest that a search found in this cell."]}, "run_times": {"this_property": ["r²SCAN+U single point with electric field gradients (40 atoms, 80 k-points, spin-polarised): 41 s on 16 vCPUs (AMD EPYC).", "r²SCAN+U single point (40 atoms, 80 k-points, spin-polarised): 51 s on 16 vCPUs (AMD EPYC).", "Together these used 25 vCPU-minutes."]}}